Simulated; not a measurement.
{"formula": "MgGeO3", "space_group": "R-3", "property": "doping limits", "method": {"name": "r²SCAN supercells of the charged native defects, at one k-point, corrected for their size, and set against HSE06's band edges", "program": "VASP 6.6.1, with our DFT code for the band edges and the permittivity, and pydefect 0.10.1 for the correction", "known_error": "Where two crystals' limits differed by 0.75 eV or more, the one with the lower value had reached the higher measured carrier density in 26 of 26 p-type pairs, mostly against three oxides, and 36 of 47 n-type ones, and in wide gaps the limits can be too hopeful by 0.7 eV or more."}, "notes": ["The limits are from vacancies of Mg, Ge and O; interstitial Mg, Ge and O; the antisites O on Mg, O on Ge, Mg on O, Ge on O, Ge on Mg and Mg on Ge. Net charges are in brackets, with any spin. With its electrons paired, each is taken at its usual charges, or, if it has none, at growing charges of both signs, up to one that is too great for it, and beyond 4 only as far as its ions' full charges lead. Unpaired electrons are tried where one of those states has a level for them. A listed state needn't be the defect's stable one anywhere in the gap, and at a high charge may include carriers that the host traps beside it. The supercell has 80 atoms, and its images lie 9.9 Å apart. There, at one mean-value k-point, away from Γ, VASP relaxed 86 defect structures with PBEsol, and then, with r²SCAN, each defect's best at each charge that it held. A relaxation stops, often at its first step in the second functional, once it is predicted to gain under 4 meV more in the first or 8 meV in the second, and that gain is counted. One that runs out of steps may have up to 50 meV left. The size correction (after Kumagai and Oba) uses a static permittivity of 10.2.", "A limit is the Fermi level at which the first of these native defects costs nothing, and says nothing of whether a dopant dissolves or is shallow.", "The remaining notes are on the crystal's structure and ground state.", "The measured crystal that matches it was made under high pressure, and may be only metastable at normal pressure.", "A real form can lie above another if it is made at high pressure or temperature. DFT can also misrank two forms, as r²SCAN puts rutile above anatase, and hcp Co above bcc.", "The gap in r²SCAN is typically 20 to 30% too narrow, by our tests."], "caution": "Some of these results are doubtful; see the notes after them.", "values": {"host_band_gap_eV": 5.94, "p_type_limit_above_valence_band_eV": 2.01, "n_type_limit_below_conduction_band_eV": 1.15, "growth_for_these_limits": "the best for each doping"}, "structure": {"cell": {"a": 4.943, "c": 13.749}, "sites": [["Mg", "6c", 0, 0, 0.1415], ["Ge", "6c", 0, 0, 0.3463], ["O", "18f", 0.0175, 0.3759, 0.9227]], "relaxed_in": "r²SCAN", "starting_structure": "a measured one from the Crystallography Open Database"}, "ground_state": {"method": "r²SCAN", "program": "our DFT code", "energy_above_hull_meV_per_atom": 9, "magnetic_order": "none"}, "notes_on_the_results": {"notes": ["Aligned by the mean electrostatic potential, HSE06's valence-band top lies 0.83 eV below r²SCAN's, and its conduction-band bottom 0.27 eV above r²SCAN's, whose gap is 4.84 eV with the supercell's settings. The chemical potentials are bounded by the crystal's competing phases, calculated in our DFT code with r²SCAN at 0 K, and by O₂ at 1000 K and 1 bar, with free energies from CODATA and the NIST-JANAF tables. Any lower form of its own formula is ignored.", "p-type limit: 2.01 eV, counted from the valence-band top into the gap. With the Fermi level there, Ge on Mg (2+) costs nothing. This is in the growth that favours p-type doping most, with chemical potentials, counted from the elements at 0 K, of −5.16 eV for Mg, −3.25 eV for Ge and −1.10 eV for O, in equilibrium with O₂ gas at 1000 K and 1 bar, solid GeO₂ from the Materials Project and solid Mg₂GeO₄ from the Materials Project.", "In that growth, with the Fermi level at the valence-band top, the formation energies, in the order in which the donors would pin it, are −4.03 eV for Ge on Mg (2+), −2.26 eV for interstitial Mg (2+), −4.40 eV for interstitial Ge (4+), −2.15 eV for the O vacancy (2+), −2.36 eV for Mg on O (4+), −3.42 eV for Ge on O (6+), −2.31 eV for Ge on O (5+, spin 1/2), −1.04 eV for Ge on O (4+), −0.22 eV for Mg on O (3+, spin 1/2), −0.04 eV for interstitial Ge (3+, spin 1/2), 0.31 eV for Ge on Mg (+, spin 1/2), 1.85 eV for Ge on O (3+, spin 1/2), 0.99 eV for the O vacancy (+, spin 1/2), 2.06 eV for Mg on O (2+), 4.32 eV for O on Mg (3+, spin 1/2), 3.26 eV for interstitial Ge (2+), 3.92 eV for O on Mg (2+, spin 1), 6.21 eV for O on Ge (3+, spin 1/2), 4.85 eV for Ge on O (2+), 6.65 eV for O on Ge (2+, spin 1), 4.67 eV for O on Mg (+, spin 1/2), 6.67 eV for Mg on O (+, spin 1/2), 7.01 eV for interstitial Ge (+, spin 1/2), 7.50 eV for O on Ge (+, spin 1/2) and 9.03 eV for Ge on O (+, spin 1/2). Where a defect costs more at a greater charge, by these energies it never takes that charge with the Fermi level in the gap. Ge on Mg (2+) has 6 O at 1.88 to 2.03 Å, where Mg had 6 O at 2.02 to 2.18 Å.", "n-type limit: 1.15 eV, counted from the conduction-band bottom into the gap. With the Fermi level there, the Mg vacancy (2−) costs nothing. This is in the growth that favours n-type doping most, with chemical potentials, counted from the elements at 0 K, of −3.53 eV for Mg, 0.00 eV for Ge and −2.73 eV for O, in equilibrium with elemental Ge, solid GeO₂ from the Materials Project and solid Mg₂GeO₄ from the Materials Project.", "In that growth, with the Fermi level at the conduction-band bottom, the formation energies, in the order in which the acceptors would pin it, are −2.31 eV for the Mg vacancy (2−), −1.99 eV for Mg on Ge (2−), −0.27 eV for the Ge vacancy (4−), 1.21 eV for O on Mg (4−), 1.79 eV for the Ge vacancy (3−, spin 1/2), 4.12 eV for O on Ge (6−), 2.34 eV for O on Mg (3−, spin 1/2), 4.73 eV for O on Ge (5−, spin 1/2), 3.03 eV for interstitial O (3−, spin 1/2), 2.42 eV for interstitial O (2−), 5.30 eV for O on Ge (4−), 1.84 eV for the Mg vacancy (−, spin 1/2), 5.63 eV for O on Ge (3−, spin 1/2), 7.86 eV for Ge on O (4−), 3.99 eV for O on Mg (2−), 7.59 eV for Ge on O (3−, spin 1/2), 2.81 eV for Mg on Ge (−, spin 1/2), 7.00 eV for Ge on O (2−), 7.35 eV for O on Ge (2−), 4.09 eV for interstitial O (−, spin 1/2), 8.30 eV for Mg on O (2−), 5.65 eV for O on Mg (−, spin 1/2), 7.00 eV for Ge on O (−, spin 1/2), 8.62 eV for Mg on O (−, spin 1/2) and 10.10 eV for O on Ge (−, spin 1/2). Where a defect costs more at a greater charge, by these energies it never takes that charge with the Fermi level in the gap. Around the Mg vacancy (2−), its 6 nearest O (at first 2.02 to 2.18 Å away) move about 0.05 Å outwards.", "HSE06 often falls short in a gap this wide. DD-RSH-CAM, a hybrid whose exact exchange follows the crystal's screening in r²SCAN, puts the band edges 7.7 eV apart, by our DFT code and without spin–orbit coupling. In oxides that is often 0.5 eV or more too wide. With its edges in place of HSE06's, the same defects would give a p-type limit of 3.29 eV and an n-type limit of 1.62 eV. In our tests on four oxides and nitrides, published n-type limits lay within about 0.2 eV of DD-RSH-CAM's, and three p-type ones between the two hybrids'.", "O on Mg (4+) and O on Ge (4+) are left out, since each doesn't hold that charge here, and takes electrons from the valence band or from distant atoms. Mg on O (4−) and Mg on O (3−) are left out, since each doesn't hold that charge here, and gives electrons to the conduction band or to distant atoms. Whether a defect holds a charge was tested only in PBEsol or r²SCAN, so a state that is left out might be held with the Fermi level between r²SCAN's band edge and HSE06's. A hole or an electron in a wide orbital that is made of a band's own states is taken to move with that band's edge from r²SCAN to HSE06. The formation energies above include that change, which is 0.83 eV for O on Mg (3+, spin 1/2) and 0.83 eV for Mg on Ge (−, spin 1/2).", "The remaining notes are on the crystal's structure and ground state.", "The crystal lies 9 meV per atom above another structure of this formula, a measured one (COD 9000963) in space group C2/c."]}, "run_times": {"this_property": ["Our DFT code, r²SCAN single point (10 atoms, 100 k-points): 6 s on 4 vCPUs (AMD EPYC).", "Our DFT code, HSE06 single point with band energies (10 atoms, 4×4×4 k-mesh, bands at 2 k-points): 13 s on 16 vCPUs (AMD EPYC).", "Our DFT code, r²SCAN single point with band energies (10 atoms, 6×6×6 k-mesh, bands at 4 k-points): 7 s on 4 vCPUs (AMD EPYC).", "Our DFT code, r²SCAN DFPT Γ-point phonons, permittivity and Born charges with their ground state (10 atoms, 100 k-points, further k-points of its own for the field's response): 8 s on 16 vCPUs (AMD EPYC).", "pydefect, finite-size charge corrections, 141 runs: 2 to 4 s each on 4 vCPUs, summing to 6.5 min.", "Our DFT code, r²SCAN DFPT permittivity and Born charges with their ground state (10 atoms, 100 k-points, further k-points of its own for the field's response): 8 s on 16 vCPUs (AMD EPYC).", "Our DFT code, RPA@r²SCAN dielectric matrix at one q-point with its ground state (10 atoms, 9 k-points, 870 empty bands, 150 eV screening cutoff): 17 s on 4 vCPUs (AMD EPYC).", "Our DFT code, DD-RSH-CAM single point (10 atoms, 4×4×4 k-mesh): 16 s on 16 vCPUs (AMD EPYC).", "Our DFT code, DD-RSH-CAM's screened stand-in single point with band energies (10 atoms, 4×4×4 k-mesh, bands at 2 k-points): 27 s on 16 vCPUs (AMD EPYC).", "Its runs, timed or not, include those on the perfect crystal, and any on an element, but not those behind its hull of competing phases."]}}